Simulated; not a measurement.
{"formula": "CaO2", "space_group": "C2/c", "property": "point defect", "of": {"defect": "Cl on O's site"}, "method": {"name": "HSE06 supercell at one k-point, with the atoms held where r²SCAN left them after a search in PBEsol, and corrected for its size", "program": "VASP 6.6.1, with our DFT code for the band gap and the permittivities, and pydefect 0.10.1 for the correction"}, "notes": ["Charges from +1 to −1 were calculated, in a supercell of 72 atoms whose images lie 10.6 Å apart. There, at one mean-value k-point, away from Γ, VASP relaxed eleven defect structures with PBEsol, and then, with r²SCAN, the best at each charge that the defect held. A relaxation stops, often at its first step in the second functional, once it is predicted to gain under 4 meV more in the first or 8 meV in the second, and that gain is counted. One that runs out of steps may have up to 50 meV left. The size correction (after Kumagai and Oba) uses a static permittivity of 7.7 to 9.2 by axis.", "Only the nearest neighbours are listed, so longer bonds may be left out.", "The remaining notes are on the crystal's structure and ground state.", "The gap in r²SCAN is typically 20 to 30% too narrow, by our tests."], "caution": "Some of these results are doubtful; see the notes after them.", "values": {"host_band_gap_eV": 5.17, "stable_charges": [1, 0, -1], "transition_levels": [{"charges": "+1/0", "above_valence_band_eV": 1.4, "below_conduction_band_eV": 3.77}, {"charges": "0/-1", "above_valence_band_eV": 1.89, "below_conduction_band_eV": 3.28}]}, "structure": {"cell": {"a": 6.768, "b": 3.636, "c": 6.995, "beta": 118.15}, "sites": [["Ca", "4e", 0, 0.1422, 0.25], ["O", "8f", 0.2434, 0.1434, 0.0879]], "relaxed_in": "r²SCAN", "starting_structure": "a calculated one from the Open Quantum Materials Database"}, "ground_state": {"method": "r²SCAN", "program": "our DFT code", "energy_above_hull_meV_per_atom": 0, "magnetic_order": "none"}, "notes_on_the_results": {"notes": ["VASP then ran HSE06 on three of the defect's structures and on the perfect cell, with the atoms held. Those are the states that were stable in r²SCAN or might become so, and the hybrid hasn't tested any other charge. The valence-band top is the perfect cell's highest level, moved by r²SCAN's step from its k-point to the true top, and the gap of 5.2 eV is HSE06's by our DFT code.", "As the Fermi level rises through the gap, the defect's charge goes from +1 to 0, then −1. (+1/0) lies 1.40 eV above the valence-band top and 3.77 eV below the conduction-band bottom. (0/−1) lies 1.89 eV above the valence-band top and 3.28 eV below the conduction-band bottom.", "Counting from the valence-band top, the study from r²SCAN's energies, in the same gap, has (+1/0) at 1.27 eV; (0/−1) at 1.82 eV.", "At a charge of +1, it has 1 O at 1.67 Å, where O had 1 O at 1.49 Å. At a charge of 0, with one unpaired electron and 72% of the atoms' spin on one O, it has 1 O at 2.24 Å and 4 Ca at 2.50 to 2.62 Å, where O had 1 O at 1.49 Å and 4 Ca at 2.40 Å. At a charge of −1, it has 4 Ca at 2.43 to 2.85 Å and 4 O at 2.84 to 2.93 Å, where O had 3 O at 1.49 to 2.88 Å and 4 Ca at 2.40 Å, and lies 1.2 Å off the site, and one O atom has moved 1.5 Å away from the defect's site.", "At a charge of −1, HSE06 leaves a force of 0.7 eV/Å, net of any in the perfect cell, on an atom, so that state might gain up to some tenths of an eV by relaxing.", "HSE06 often makes so wide a gap too narrow, by a few tenths of an eV or, in the widest, by over 2 eV, so levels may lie further from one edge or both than is given, and one just inside the true gap may be missed.", "Another form of this crystal is 4 meV per atom lower, so this one may be unstable to a distortion that this supercell can't hold."], "on_the_method": {"known_error": "Twenty donors' levels were 0.13 eV from measured ones on average, but the eight deeper than 0.1 eV were 0.3 off and the worst 1.2."}}, "run_times": {"this_property": ["Our DFT code, r²SCAN single point (6 atoms, 128 k-points): 6 s on 4 vCPUs (AMD EPYC).", "Our DFT code, HSE06 single point with band energies (6 atoms, 64 k-points, bands at 2 k-points): 16 s on 16 vCPUs (AMD EPYC).", "Our DFT code, r²SCAN single point with band energies (6 atoms, 256 k-points, bands at 4 k-points): 6 s on 4 vCPUs (AMD EPYC).", "Our DFT code, r²SCAN DFPT Γ-point phonons, permittivity and Born charges with their ground state (6 atoms, 128 k-points, further k-points of its own for the field's response): 12 s on 16 vCPUs (AMD EPYC).", "pydefect, finite-size charge corrections, 12 runs: 2 s each on 4 vCPUs, summing to 24 s.", "Its runs, timed or not, include those on the perfect crystal, and the semilocal search for the defect's structures."]}}